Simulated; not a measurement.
{"formula": "C2H9N4O5P", "space_group": "P-1", "property": "band gap", "method": {"name": "HSE06, without phonons or spin–orbit coupling, but for the values that name the coupling", "program": "dft", "known_error": "In our tests on crystals of molecules or rare-gas atoms, HSE06's gap was 2 to 4.6 eV narrower than our G₀W₀'s and 3.8 narrower than one measured band gap, though 0.3 above one edge of absorption."}, "notes": ["Coordinates of k are in the reciprocal axes of the conventional cell."], "structure": {"cell": {"a": 6.591, "b": 8.212, "c": 8.34, "alpha": 61.78, "beta": 75.69, "gamma": 82.38}, "sites": [["C", "2i", 0.0708, 0.0831, 0.2791], ["C", "2i", 0.1643, 0.0807, 0.779], ["H", "2i", 0.0612, 0.6998, 0.6653], ["H", "2i", 0.0726, 0.3258, 0.7746], ["H", "2i", 0.1205, 0.7993, 0.2331], ["H", "2i", 0.2067, 0.2556, 0.3283], ["H", "2i", 0.2384, 0.8443, 0.7561], ["H", "2i", 0.3129, 0.5007, 0.4811], ["H", "2i", 0.3851, 0.1691, 0.8501], ["H", "2i", 0.4761, 1.0052, 0.7733], ["H", "2i", 0.5165, 0.6681, 0.9675], ["P", "2i", 0.4537, 0.5326, 0.744], ["O", "2i", 0.2255, 0.9836, 0.2667], ["O", "2i", 0.2848, 0.5405, 0.6466], ["O", "2i", 0.3213, 0.4663, 0.3775], ["O", "2i", 0.4453, 0.6863, 0.7973], ["O", "2i", 0.4328, 0.3392, 0.9241], ["N", "2i", 0.0211, 0.2067, 0.791], ["N", "2i", 0.0701, 0.2248, 0.3155], ["N", "2i", 0.1217, 0.944, 0.7455], ["N", "2i", 0.3544, 0.0832, 0.8028]], "relaxed_in": "r²SCAN+rVV10", "starting_structure": "a calculated one from the Materials Project"}, "values": {"band_gap_eV": 6.38, "gap_type": "indirect, but nearly direct", "valence_top_at": "Γ", "conduction_bottom_at": "zone-boundary point k = (0.5, 0.5, 0)", "least_direct_gap_eV": 6.4, "least_direct_gap_at": "zone-boundary point k = (0.5, 0.5, 0)", "band_gap_with_spin_orbit_eV": 6.38}, "ground_state": {"method": "r²SCAN+rVV10", "program": "dft", "energy_above_hull_meV_per_atom": 25, "band_gap_eV": 5.3, "magnetic_order": "none"}, "notes_on_the_results": {"notes": ["Spin–orbit coupling doesn't change the gap in r²SCAN on this structure, and so is taken not to change HSE06's."]}, "run_times": {"this_property": ["HSE06 single point with band energies (42 atoms, 18 k-points, bands at 7 k-points): 27 s on 16 vCPUs (AMD EPYC).", "r²SCAN single point, 2 runs (42 atoms): 8 s (36 k-points) and 17 s (120 k-points) on 16 vCPUs (AMD EPYC).", "r²SCAN single point with band energies, 3 runs (42 atoms, 36 k-points): from 9 s (bands at 30 k-points) to 18 s (bands at 117 k-points) on 16 vCPUs (AMD EPYC), summing to 38 s.", "r²SCAN+SOC single point with band energies (42 atoms, 36 k-points, with a search for the band edges over many further k-points): 24 s on 16 vCPUs (AMD EPYC).", "Together these used 30 vCPU-minutes.", "Of these, the runs added for a study of the band edges with spin–orbit coupling (methods run: r²SCAN, r²SCAN+SOC) used 23 vCPU-minutes.", "A calculation may also rest on runs that weren't added for it."]}}